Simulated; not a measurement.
{"formula": "Pd7Ge2Bi", "space_group": "I4/mmm", "property": "relaxed structure and formation energy", "method": {"name": "r²SCAN", "program": "dft", "known_error": "On alloys and other crystals with few anions or none in our tests, it missed measured formation enthalpies by 0.05 eV per atom and volumes by 1.5% on average. Its competing phases and elements may have used any of our builds. Put on one zero, their energies agreed within 0.13 meV per atom in nine of ten, but about one magnetic run in fifty ended in another state."}, "notes": ["A learned potential took the relaxation's first steps, and DFT finished it. No distortion of lower symmetry was looked for, except any that an order of spins or orbitals brings, so the crystal may be unstable against one.", "The values with spin–orbit coupling rest on a further run, with no atom moved. All the others leave it out. In our tests on four compounds of Pb, formation energies lay 0.12 eV per atom below measured enthalpies on average without the coupling, and 0.03 below with it.", "The hull is built from a list of measured and predicted phases of these elements, in the same method. Most of those were relaxed by a learned potential and then loosely by DFT, which in a few left the potential's cell as it was.", "In our tests the cohesive energies of 22 transition metals missed by 0.4 eV per atom on average, and a compound carries its elements' errors in proportion.", "Without spin–orbit coupling, which lowers free atoms of Tl, Pb, Bi and Po, the cohesive energy is too high.", "The states at the Fermi level are averaged over about 0.1 eV.", "A label such as Pd1 counts that element's sites, in the structure's order.", "The formation energy is relative to fcc Pd (ferromagnetic in r²SCAN, unlike the real metal; the moments lower that metal by about 10 meV per Pd atom), diamond Ge and rhombohedral Bi.", "Our list of phases has no other structure of this formula, so none was compared."], "values": {"formation_energy_eV_per_atom": -0.394, "energy_above_hull_meV_per_atom": 21, "cohesive_energy_eV_per_atom": 4.27, "band_gap_eV": 0.0, "states_at_fermi_level_per_eV_per_atom": 0.4, "unenhanced_sommerfeld_coefficient_mJ_per_K2_per_mol_of_atoms": 0.93, "density_g_per_cm3": 10.91, "volume_Å3_per_atom": 16.73, "magnetic_order": "none", "formation_energy_with_spin_orbit_eV_per_atom": -0.37, "band_gap_with_spin_orbit_eV": 0.0, "states_at_fermi_level_with_spin_orbit_per_eV_per_atom": 0.4, "dimensions_of_bonding": 3, "is_polar": false, "nearest_neighbours_Å": {"Pd–Ge": 2.48, "Pd–Bi": 2.86}, "neighbours": {"Pd1": "4 Bi at 2.86 Å and 8 Pd at 2.96 Å [cuboctahedron]", "Pd2": "4 Ge at 2.53 Å and 6 Pd (4 at 2.86 and 2 at 2.95 Å)", "Pd3": "2 Ge at 2.48 Å (109° apart), 7 Pd (4 at 2.86, 1 at 2.95 and 2 at 2.96 Å) and 2 Bi at 2.96 Å", "Ge": "8 Pd (4 at 2.48 and 4 at 2.53 Å) [cube]", "Bi": "12 Pd (4 at 2.86 and 8 at 2.96 Å) [cuboctahedron]"}, "lowest_mixture_of_other_formulas": [{"formula": "Pd5GeBi", "space_group": "P4/mmm", "share_of_atoms": 0.7, "formation_energy_eV_per_atom": -0.368, "structure_is_by_analogy": true}, {"formula": "Pd2Ge", "space_group": "P-62m", "share_of_atoms": 0.3, "formation_energy_eV_per_atom": -0.522, "structure_is_from": "the Materials Project"}], "energy_above_that_mixture_meV_per_atom": 21}, "structure": {"cell": {"a": 4.049, "c": 20.405}, "sites": [["Pd", "2a", 0, 0, 0], ["Pd", "4d", 0, 0.5, 0.25], ["Pd", "8g", 0, 0.5, 0.1055], ["Ge", "4e", 0, 0, 0.1758], ["Bi", "2b", 0, 0, 0.5]], "relaxed_in": "r²SCAN", "before_relaxation": {"source": "a calculated one from the Alexandria database", "space_group": "I4/mmm", "cell": {"a": 4.087, "c": 20.607}, "sites": [["Pd", "2a", 0, 0, 0], ["Pd", "4d", 0, 0.5, 0.25], ["Pd", "8g", 0, 0.5, 0.1053], ["Ge", "4e", 0, 0, 0.1756], ["Bi", "2b", 0, 0, 0.5]]}}, "notes_on_the_results": {"notes": ["No lower state came from starting with parallel spins."]}, "run_times": {"relaxation_and_ground_state": ["The learned potential PET-MAD, first guess at the structure, which DFT may not use (10 atoms): 13 s on 4 vCPUs (AMD EPYC).", "r²SCAN single point, 5 runs (10 atoms): from 9 s (243 k-points, light settings) to 26 s (576 k-points) on 4 vCPUs (Intel Xeon), summing to 80 s.", "r²SCAN relaxation, 2 runs (10 atoms, 4 steps): 8 s (243 k-points) and 12 s (576 k-points) on 16 vCPUs (Intel Xeon).", "r²SCAN single point with band energies (10 atoms, 256 k-points, bands at 157 k-points): 9 s on 16 vCPUs (AMD EPYC).", "r²SCAN single point with density of states (10 atoms, 147 k-points, 1,176-point k-mesh for the density of states): 19 s on 4 vCPUs (Intel Xeon).", "r²SCAN+SOC single point with density of states (10 atoms, 147 k-points, 1,176-point k-mesh for the density of states): 26 s on 16 vCPUs (Intel Xeon).", "Together these used 22 vCPU-minutes."]}}